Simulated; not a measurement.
{"formula": "Hf2CuAg3", "space_group": "P4mm", "property": "orbital make-up of the electronic states", "method": {"name": "r²SCAN, with Löwdin's projections of the states", "program": "our DFT code", "known_error": "In our tests on 61 crystals, our DFT code and VASP agreed within 0.05 eV on a centre and 1 point on a share nine times in ten, but another choice of orbitals often changes a share by 10 to 60% of itself, and typically moves a centre by 0.1 eV, or by 0.3 for an early metal's d and 0.7 for a metal's p."}, "notes": ["Our DFT code projects the states on free atoms' orbitals, made orthogonal by Löwdin's method, and our own script averages over energy, so counts and shares are approximate.", "A shell's centre is the mean energy of the middle 80% of its filled states, over all its element's atoms, and its marks are the means around their 10% and 90% points. Its count includes its share of the bonds, so a formally empty shell has one too.", "Energies are from the Fermi level, and states are counted down to −12 eV, or −17 for Hf 5d. A shell may have gaps between its marks, so its centre is a mean and needn't be a level. Weight in a distant band can pull a mark far out, and the centre too.", "Densities of states are of both spins, and are converged to about 5%, except beside narrow peaks and in dips. Those at the Fermi level are averaged over about 0.1 eV, so beside a steep edge they take in its tail.", "The rest of the states lies in shells that aren't named, such as most elements' outer s, or in no orbital, as between the atoms. Most metals' empty p shells aren't projected on, so their neighbours' counts and shares take in part of that weight.", "These states are calculated without spin–orbit coupling, which would split Hf 5d."], "caution": "The crystal's structure or ground state is in some doubt; see the notes after the results.", "values": {"filled_shells": {"Hf 5d": {"electrons_per_atom": 3.2, "centre_eV": -2.64, "lower_mark_eV": -6.4, "upper_mark_eV": -0.5}, "Cu 3d": {"electrons_per_atom": 9.7, "centre_eV": -3.64, "lower_mark_eV": -4.5, "upper_mark_eV": -3.1}, "Ag 4d": {"electrons_per_atom": 9.7, "centre_eV": -5.92, "lower_mark_eV": -6.8, "upper_mark_eV": -4.6}}, "states_at_the_fermi_level_per_eV_per_atom": 0.3, "mean_states_per_eV_per_atom_in_ranges_from_the_fermi_level": {"−1.5 to 0 eV": 0.38, "−0.3 to 0 eV": 0.27, "0 to 0.3 eV": 0.46, "0 to 1.5 eV": 0.76}, "shares_at_the_fermi_level_percent": {"Hf 5d": 71, "Ag 4d": 6, "Cu 3d": 3, "the rest": 19}, "states_at_the_fermi_level_per_eV_per_atom_of_its_element": {"Hf 5d": 0.65, "Cu 3d": 0.06, "Ag 4d": 0.037}}, "structure": {"cell": {"a": 3.439, "c": 8.904}, "sites": [["Hf", "1a", 0, 0, 0], ["Hf", "1b", 0.5, 0.5, 0.4845], ["Cu", "1a", 0, 0, 0.3263], ["Ag", "1a", 0, 0, 0.6613], ["Ag", "1b", 0.5, 0.5, 0.1758], ["Ag", "1b", 0.5, 0.5, 0.8225]], "relaxed_in": "r²SCAN", "starting_structure": "a calculated one from the Open Quantum Materials Database"}, "ground_state": {"method": "r²SCAN", "program": "our DFT code", "energy_above_hull_meV_per_atom": 105, "magnetic_order": "ferromagnetic", "kind_of_order_is_decided_in_this_method": false}, "notes_on_the_results": {"notes": ["Within 1.5 eV of the Fermi level the density of states, per eV and atom and averaged over about 0.1 eV, is highest (1.24) at +1.00 eV. Within 1.5 eV of the Fermi level it is lowest (0.26) at −0.15 eV.", "The remaining notes are on the crystal's structure and ground state.", "The magnetic order is undecided, since the lowest states are too close to rank with confidence. DFT often gives a metal weak moments that the real one lacks, so this one's may not be real."]}, "run_times": {"this_property": ["Our DFT code, r²SCAN single point with density of states (6 atoms, 400 k-points, 2,888-point k-mesh for the density of states, spin-polarised): 80 s on 16 vCPUs (Intel Xeon)."]}}